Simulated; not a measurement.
{"formula": "Mn2C", "space_group": "P-31m", "property": "electric field gradients and quadrupole couplings", "method": {"name": "r²SCAN", "program": "dft", "known_error": "In our tests on 74 crystals, none a known magnet or with a U, 83 quadrupole couplings lay typically 10% from the measured ones, but small ones can be far off, and in four salts with nearly degenerate d orbitals Fe's Mössbauer splittings were mostly 1.6 to 3 times too large."}, "notes": ["The gradients are for atoms at rest. Vzz is the tensor's principal value of largest size. A coupling is the size of eQVzz/h, for the isotope's tabulated quadrupole moment Q (Stone, IAEA, INDC(NDS)-0833, 2021). A site's number counts its element's sites in the structure's order.", "The gradients are those of the magnetic state, whose order, uneven filling of the orbitals or slight distortion can give a site a gradient or an asymmetry that the structure's symmetry forbids. Where it makes a site's atoms differ, the largest is given. An NQR line leaves out the hyperfine field of that order, which would split it.", "The remaining notes are on the crystal's structure and ground state.", "r²SCAN can give a metal moments that are too large, or that the real one lacks, and can choose the wrong order."], "caution": "Some of these results are doubtful; see the notes after them.", "structure": {"cell": {"a": 4.908, "c": 4.482}, "sites": [["Mn", "6k", 0.3359, 0, 0.2495], ["C", "1a", 0, 0, 0], ["C", "2d", "1/3", "2/3", 0.5]], "relaxed_in": "r²SCAN", "starting_structure": "a calculated one from the Open Quantum Materials Database"}, "values": {"sites": {"Mn": {"Vzz_1e21_V_per_m2": -3.29, "asymmetry": 0.31, "Vzz_axis": "at 46° to its shortest bond (to C)", "isotope": "55Mn", "quadrupole_coupling_size_MHz": 26.3, "highest_NQR_line_MHz": 7.73}, "C1": {"Vzz_1e21_V_per_m2": 0.18, "asymmetry": 0.0}, "C2": {"Vzz_1e21_V_per_m2": 0.14, "asymmetry": 0.0}}}, "ground_state": {"method": "r²SCAN", "program": "dft", "energy_above_hull_meV_per_atom": 37, "magnetic_order": "ferromagnetic"}, "notes_on_the_results": {"notes": ["By Löwdin's projections, Mn's d orbitals hold 5.74 electrons, and dxy + dx²−y² − (dxz + dyz)/2 − dz² is +0.06, with z along the axis of Vzz. These counts move charge from anions to cations, so they compare only between sites with like neighbours, and to about 0.03 electron. A positive imbalance makes Vzz more positive, but uneven p orbitals, which aren't counted, often outweigh it.", "At C1 and C2, a coarser mesh of k-points may change the gradient by up to a quarter, or by 0.04 × 10²¹ V/m² where it is small.", "The remaining notes are on the crystal's structure and ground state.", "The crystal lies 37 meV per atom above another structure of this formula, one built by analogy with a form of Fe₂C, in space group Pnnm."]}, "run_times": {"this_property": ["r²SCAN single point with electric field gradients, 2 runs (9 atoms, spin-polarised): 34 s (2,366 k-points) and 71 s (5,202 k-points) on 16 vCPUs (AMD EPYC).", "r²SCAN single point (9 atoms, 1,100 k-points, spin-polarised): 23 s on 16 vCPUs (AMD EPYC).", "Together these used 34 vCPU-minutes."]}}